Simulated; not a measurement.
{"formula": "NbWCr4", "space_group": "F-43m", "property": "magnetic ground state among collinear orders", "method": {"name": "r²SCAN", "program": "dft", "known_error": "On metals of V to Ni other than oxides and halides in our tests, it told rightly whether a magnet has a net moment or is an antiferromagnet in 82 of 96, made strong magnets' net moments 14% too large on average, and gave moments to 13 of 22 that have no magnetic order. Its competing phases and elements may have used any of our builds. Put on one zero, their energies agreed within 0.13 meV per atom in nine of ten, but about one magnetic run in fifty ended in another state."}, "notes": ["The moments are spins alone, and a site's is that within a sphere whose radius is about 0.4 of its atom's shortest bond.", "The values with spin–orbit coupling rest on a further run, with no atom moved and the spins started along c. All the others leave it out.", "The polarisation is averaged over about 0.1 eV.", "Moments that are too large can reverse the polarisation's sign, as they do in iron.", "r²SCAN puts the magnetic metals Cr, Fe and Co too low in energy beside many of their compounds, so one that has been made can seem unstable, most of all where that element is among its competing phases.", "In our tests r²SCAN made most magnetic metals' net moments too large, a few by over half. A weak moment can be several times too large, and even a large one may not be real."], "caution": "Some of these results are doubtful; see the notes after them.", "structure": {"cell": {"a": 6.839}, "sites": [["Nb", "4a", 0, 0, 0], ["W", "4c", 0.25, 0.25, 0.25], ["Cr", "16e", 0.6248, 0.6248, 0.6248]], "relaxed_in": "r²SCAN", "starting_structure": "a calculated one from the Alexandria database"}, "values": {"magnetic_order": "ferromagnetic", "kind_of_order_is_decided_in_this_method": false, "net_moment_μB_per_formula_unit": 0.91, "magnetisation_T": 0.13, "site_moments_μB": {"Nb": 0.08, "W": 0.06, "Cr": 0.18}, "spin_polarisation_at_fermi_level_percent": 9, "with_spin_orbit": {"sizes_of_spin_moments_μB": {"Cr": 0.11}, "net_spin_moment_μB_per_formula_unit": 0.53}, "without_it_on_the_same_k_points": {"sizes_of_spin_moments_μB": {"Cr": 0.18}, "net_spin_moment_μB_per_formula_unit": 0.87}, "list_of_orders": [{"order": "parallel spins", "energy_meV_per_magnetic_atom": 0}, {"order": "no moments", "energy_meV_per_magnetic_atom": 2.2}]}, "ground_state": {"method": "r²SCAN", "program": "dft", "energy_above_hull_meV_per_atom": 238}, "notes_on_the_results": {"notes": ["By their coarse meshes of k-points, the list's energies can be several meV off.", "The magnetic order is undecided, since the lowest states are too close to rank with confidence. One of them has no moments, and the values are for another. DFT often gives a metal weak moments that the real one lacks, so this one's may not be real.", "This is the lowest state found from 13 collinear starts. The list's distances and energies, per Cr, are from rougher runs with fewer k-points, on the structure relaxed from parallel spins. With the full k-points, and relaxed only where that promised a gain, the best other state lies 1.7 meV per Cr higher."]}}